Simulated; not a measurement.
{"formula": "Li2HgSI2", "space_group": "Cmc2_1", "property": "electric field gradients and quadrupole couplings", "method": {"name": "r²SCAN+rVV10", "program": "dft", "known_error": "These runs use's own PAW data, which differ from the ground state's."}, "notes": ["The gradients are for atoms at rest. Vzz is the tensor's principal value of largest size. A coupling is the size of eQVzz/h, for the isotope's tabulated quadrupole moment Q (Stone, IAEA, INDC(NDS)-0833, 2021).", "Spin–orbit coupling is left out, which can move the gradients at and beside Hg and I. In our tests it moved some heavy elements' by next to nothing, and Bi's in Bi₂Se₃ by over half.", "We haven't compared a gradient at Hg with measurement, so the known error doesn't cover it.", "The remaining notes are on the crystal's structure and ground state.", "The gap in r²SCAN+rVV10 is typically 20 to 30% too narrow, by our tests.", "With spin–orbit coupling a gap in r²SCAN+rVV10 is usually too narrow, so it needn't be nearer the real one than the gap without."], "values": {"sites": {"Li": {"Vzz_1e21_V_per_m2": -0.045, "asymmetry": 0.58, "isotope": "7Li", "quadrupole_coupling_size_MHz": 0.043, "highest_NQR_line_MHz": 0.023}, "Hg": {"Vzz_1e21_V_per_m2": -65.8, "asymmetry": 0.01, "Vzz_axis": "towards a neighbouring S", "isotope": "201Hg", "quadrupole_coupling_size_MHz": 616, "highest_NQR_line_MHz": 308}, "S": {"Vzz_1e21_V_per_m2": -15.0, "asymmetry": 0.41, "isotope": "33S", "quadrupole_coupling_size_MHz": 25.1, "highest_NQR_line_MHz": 12.9}, "I": {"Vzz_1e21_V_per_m2": -4.38, "asymmetry": 0.6, "isotope": "127I", "quadrupole_coupling_size_MHz": 72.9, "highest_NQR_line_MHz": 20.6}}}, "structure": {"cell": {"a": 13.438, "b": 7.392, "c": 7.085}, "sites": [["Li", "8b", 0.1616, 0.1564, 0], ["Hg", "4a", 0, 0.4759, 0.3608], ["S", "4a", 0, 0.2898, 0.0895], ["I", "8b", 0.1599, 0.1993, 0.6078]], "relaxed_in": "r²SCAN+rVV10", "starting_structure": "a calculated one, made by putting other elements into a structure from the Materials Project or the Crystallography Open Database and relaxing it with the learned potential PET-OMat"}, "ground_state": {"method": "r²SCAN+rVV10", "program": "dft", "energy_above_hull_meV_per_atom": 0, "magnetic_order": "none"}, "notes_on_the_results": {"notes": ["Among the atoms of Hg, Vzz lies along 2 different directions."]}, "run_times": {"this_property": ["r²SCAN+rVV10 single point with electric field gradients (12 atoms, 120 k-points): 40 s on 4 vCPUs (Intel Xeon)."]}}